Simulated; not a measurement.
{"material": "amorphous SiO₂/largely crystalline HfO₂ with an oxide layer of 75% La and 25% Zr", "family": "dipole layers between amorphous silica and largely crystalline hafnia", "design": {"dopant": "La", "codopant": "Zr", "share": 25}, "added_cations_1e14_per_cm2": {"La": 5.44, "Zr": 1.81}, "method": "Learned potentials made this structure. NEP89 quenched the two films, and PET-MAD relaxed them, and then, with every mass set to 25 u, melted the middle of the stack at 5000 K, held it at 3200 K for 4.5 ps, cooled it to 1400 K in 9 ps and then to 100 K, and relaxed it. r²SCAN at 500 eV (PAW, Γ point, dipole correction) then relaxed it for up to 12 steps, towards 0.12 eV/Å. Atoms tagged 0 stayed where the potentials put them, and those tagged 2 moved as one body. The undoped stacks' and crystalline oxides' values were calculated beforehand in the DFT code, with the same PAW files. A threshold shift is the vacuum step of a blank, which is the same stack with a layer of HfO₂, less this stack's.", "check_against_measurements": "This method missed its check: for six elements, differences between mean shifts were 0.32 V off, where 0.25 was allowed and predicting no change gives 0.44. That supports a large change's direction, and not its size. The other quantities are unchecked. No measured shift was compared for Zr.", "limits": "There is no silicon channel, gate metal or fixed charge, and the layer was put at the interface by hand. The potentials have no explicit long-range electrostatics. PET-MAD's energies favour large dipoles more than r²SCAN's do, so it probably exaggerates differences between layers. The slab's free faces can set its gap. The melt's height is fixed by an assumed volume for each oxide, which the added thickness mostly repeats.", "note": "This is one small glass. Its step scatters from glass to glass by 0.6 to 1.2 V, depending on the layer, so only the mean of many is a prediction. A state's shares are as the DFT code divides it among the atoms, and another division would give other shares.", "zero_of_the_shifts": "The blank only adds HfO₂ to HfO₂, which should shift nothing, yet its vacuum step lies 0.26 ± 0.05 V from that of the stack with no layer, for an unknown cause. So the zero of these shifts is unsure by about that much, and those from the blank were mostly more negative than the measured ones.", "threshold_shift_of_all_cells_V": {"mean": -0.582, "standard_error": 0.071, "cells": 128, "mean_from_the_stack_with_no_layer": -0.317}, "r2SCAN": {"vacuum_step_hafnia_less_silica_eV": -0.429, "slab_gap_eV": 4.229, "highest_filled_state_shares": {"O": 0.91, "Si": 0.01, "Hf": 0.02, "La": 0.06, "Zr": 0.0}, "lowest_empty_state_shares": {"O": 0.39, "Si": 0.0, "Hf": 0.59, "La": 0.01, "Zr": 0.01}, "threshold_shift_V": -0.487, "largest_force_left_eV_per_angstrom": 0.114, "dopants": {"La": {"effective_coordination_number": 5.53, "oxygen_bond_angstrom": 2.435, "share_of_its_oxygens_on_Si": 0.42, "share_of_its_oxygens_on_Hf": 0.5}, "Zr": {"effective_coordination_number": 4.29, "oxygen_bond_angstrom": 2.028, "share_of_its_oxygens_on_Si": 0.11, "share_of_its_oxygens_on_Hf": 0.56}}, "Si_O_Si_bridges": 43, "oxygens_on_one_Si": 10, "O_O_bonds": 0}, "structure_from_the_learned_potentials": {"cell_angstrom": [10.5, 10.5, 30.0], "elements": "O O O O O O O O O O Si O O Si O Si O Si Si Si O O Si O Si Si O O O O O O O O O Si Si Si Si O O O O Si Si Si Si O O O O O O Si O Si Si Si O Si Si O O O Si O O O O O O O O O Hf O O Hf O O O O Hf Hf O Hf Hf O O O O O O O Hf Hf Hf O O O Hf O O O O Hf O O O O O Hf Hf O O O O Hf O O O Hf Hf O O Hf Hf O O O Hf O Hf O O Hf Hf O Hf O Hf O O O La Zr La O O O O O La La O O La O O La O Zr O O O", "tags": "111111010110011001101100110001111110100000001100101011010100010101000000212212122222111121121111122112211112221212222211212122112222211111212211111111111111111111111", "positions_angstrom": [[1.876, 6.341, 11.757], [3.586, 4.375, 12.321], [8.326, 7.09, 10.636], [0.791, 0.396, 10.524], [9.976, 5.327, 11.358], [0.057, 6.563, 13.737], [4.453, 9.65, 6.979], [8.628, 9.671, 10.377], [8.537, 1.467, 6.53], [2.519, 8.217, 14.668], [3.423, 5.946, 11.969], [7.376, 3.233, 5.217], [0.946, 4.693, 7.219], [2.435, 3.308, 12.844], [5.661, 0.247, 10.848], [6.876, 3.673, 9.141], [5.668, 2.308, 6.742], [5.112, 0.742, 12.304], [0.977, 2.065, 10.545], [7.638, 4.477, 6.258], [7.593, 4.629, 10.267], [6.979, 2.124, 9.622], [7.037, 1.801, 6.003], [3.736, 7.984, 9.038], [9.421, 2.111, 12.88], [10.044, 10.164, 9.741], [4.227, 7.091, 6.631], [0.634, 2.072, 6.811], [2.06, 8.692, 7.112], [8.671, 0.642, 12.725], [1.109, 4.251, 13.114], [4.466, 6.209, 10.775], [6.16, 0.171, 13.443], [10.114, 2.474, 11.368], [7.616, 8.714, 12.552], [10.15, 5.696, 7.243], [7.656, 8.5, 10.968], [1.544, 3.213, 7.548], [5.978, 0.838, 9.39], [6.539, 0.26, 5.626], [0.088, 8.867, 8.945], [5.784, 6.479, 8.608], [7.687, 3.846, 7.756], [4.573, 2.698, 7.868], [3.503, 6.954, 14.67], [5.037, 7.315, 9.754], [0.469, 8.68, 7.363], [9.09, 5.178, 6.118], [6.125, 8.308, 10.408], [5.279, 3.87, 8.783], [3.709, 0.262, 12.858], [10.352, 9.984, 6.587], [2.196, 2.344, 11.569], [7.677, 10.079, 13.454], [9.738, 0.863, 8.718], [0.565, 5.661, 12.514], [5.798, 6.813, 7.001], [8.905, 5.675, 10.214], [4.536, 1.378, 8.824], [9.944, 0.983, 7.117], [3.575, 8.362, 7.449], [4.131, 6.714, 13.193], [6.461, 5.6, 6.172], [10.47, 1.865, 14.104], [6.073, 9.755, 6.842], [5.352, 2.343, 12.527], [9.519, 5.755, 8.736], [6.605, 8.215, 6.69], [3.15, 3.108, 7.208], [6.627, 10.364, 8.258], [1.504, 2.949, 9.136], [10.481, 7.232, 6.846], [4.712, 1.372, 22.965], [1.314, 5.237, 19.01], [1.21, 8.093, 24.355], [1.207, 9.347, 22.772], [5.405, 4.19, 14.91], [6.459, 5.508, 23.254], [4.769, 7.031, 15.66], [1.212, 6.621, 22.967], [6.458, 4.134, 24.725], [8.206, 9.349, 22.772], [9.96, 5.51, 23.255], [4.712, 2.841, 24.356], [2.896, 5.331, 21.125], [1.3, 3.861, 20.567], [9.908, 1.458, 19.406], [0.794, 7.719, 19.706], [8.209, 6.624, 22.965], [8.481, 7.531, 19.56], [4.416, 9.927, 18.756], [1.213, 4.096, 22.775], [1.492, 1.243, 16.43], [6.463, 0.0, 21.114], [2.705, 6.668, 19.44], [1.341, 9.439, 20.633], [0.778, 7.279, 15.472], [2.962, 1.694, 24.782], [2.959, 4.135, 24.733], [1.024, 0.12, 19.089], [8.441, 4.006, 20.771], [9.955, 1.695, 24.782], [2.962, 6.945, 24.783], [6.54, 5.051, 21.002], [7.938, 2.351, 19.838], [6.653, 6.48, 19.097], [6.186, 7.997, 20.455], [6.459, 9.385, 24.73], [8.21, 1.377, 22.956], [4.71, 6.624, 22.963], [2.99, 0.116, 21.121], [9.957, 0.259, 23.256], [4.636, 4.127, 20.549], [6.458, 6.942, 24.782], [9.96, 6.945, 24.781], [4.716, 9.348, 22.77], [4.707, 4.096, 22.774], [2.959, 0.259, 23.255], [3.115, 8.146, 20.68], [6.378, 4.823, 17.477], [1.209, 1.372, 22.972], [4.744, 9.42, 20.662], [4.711, 8.093, 24.354], [9.902, 10.295, 21.112], [2.96, 9.386, 24.724], [8.21, 2.843, 24.351], [7.15, 2.976, 18.05], [9.184, 2.255, 17.578], [8.21, 4.101, 22.769], [6.464, 1.692, 24.779], [8.209, 8.093, 24.356], [9.958, 4.136, 24.726], [6.462, 0.256, 23.254], [4.566, 5.703, 19.149], [10.117, 2.727, 21.008], [10.018, 6.314, 18.971], [8.035, 9.325, 20.505], [6.18, 7.79, 17.743], [1.21, 2.845, 24.359], [2.981, 7.555, 17.663], [2.961, 5.507, 23.259], [9.955, 9.386, 24.727], [8.355, 4.988, 18.97], [10.038, 5.321, 21.024], [9.184, 0.077, 16.569], [4.512, 8.714, 17.102], [1.935, 0.092, 14.452], [3.993, 10.322, 16.008], [0.993, 2.707, 18.868], [10.327, 6.45, 17.001], [3.05, 2.865, 20.51], [8.301, 3.258, 13.16], [6.364, 4.274, 12.839], [1.075, 3.268, 16.086], [6.582, 1.702, 16.722], [8.577, 10.319, 18.878], [4.985, 1.744, 15.162], [3.499, 3.395, 16.905], [2.749, 2.585, 14.225], [3.04, 1.476, 18.545], [5.403, 2.896, 19.208], [4.631, 4.99, 16.546], [0.245, 9.125, 15.572], [7.954, 9.763, 14.972], [2.54, 5.777, 15.297]]}, "structure_after_r2SCAN": {"cell_angstrom": [10.5, 10.5, 30.0], "elements": "O O O O O O O O O O Si O O Si O Si O Si Si Si O O Si O Si Si O O O O O O O O O Si Si Si Si O O O O Si Si Si Si O O O O O O Si O Si Si Si O Si Si O O O Si O O O O O O O O O Hf O O Hf O O O O Hf Hf O Hf Hf O O O O O O O Hf Hf Hf O O O Hf O O O O Hf O O O O O Hf Hf O O O O Hf O O O Hf Hf O O Hf Hf O O O Hf O Hf O O Hf Hf O Hf O Hf O O O La Zr La O O O O O La La O O La O O La O Zr O O O", "tags": "111111010110011001101100110001111110100000001100101011010100010101000000212212122222111121121111122112211112221212222211212122112222211111212211111111111111111111111", "positions_angstrom": [[1.948, 6.393, 11.682], [3.697, 4.502, 12.338], [8.348, 7.067, 10.735], [0.87, 0.428, 10.481], [10.071, 5.295, 11.293], [0.078, 6.692, 13.574], [4.453, 9.65, 6.979], [8.712, 9.67, 10.439], [8.537, 1.467, 6.53], [2.711, 8.429, 14.842], [3.494, 6.076, 12.016], [7.376, 3.233, 5.217], [0.946, 4.693, 7.219], [2.549, 3.425, 12.839], [5.704, 0.259, 10.844], [6.876, 3.673, 9.141], [5.668, 2.308, 6.742], [5.087, 0.803, 12.263], [1.021, 2.096, 10.568], [7.638, 4.477, 6.258], [7.625, 4.637, 10.24], [6.986, 2.126, 9.599], [7.037, 1.801, 6.003], [3.736, 7.984, 9.038], [9.43, 2.099, 12.876], [10.097, 10.185, 9.754], [4.227, 7.091, 6.631], [0.634, 2.072, 6.811], [2.06, 8.692, 7.112], [8.586, 0.671, 12.787], [1.211, 4.345, 13.127], [4.578, 6.323, 10.849], [6.06, 0.156, 13.421], [10.133, 2.432, 11.373], [7.608, 8.736, 12.594], [10.15, 5.696, 7.243], [7.708, 8.519, 11.008], [1.544, 3.213, 7.548], [5.978, 0.838, 9.39], [6.539, 0.26, 5.626], [0.088, 8.867, 8.945], [5.784, 6.479, 8.608], [7.687, 3.846, 7.756], [4.573, 2.698, 7.868], [3.617, 7.092, 14.776], [5.08, 7.371, 9.749], [0.469, 8.68, 7.363], [9.09, 5.178, 6.118], [6.217, 8.351, 10.339], [5.279, 3.87, 8.783], [3.634, 0.33, 12.631], [10.352, 9.984, 6.587], [2.236, 2.48, 11.56], [7.588, 10.102, 13.508], [9.738, 0.863, 8.718], [0.645, 5.708, 12.446], [5.798, 6.813, 7.001], [8.944, 5.684, 10.225], [4.536, 1.378, 8.824], [9.944, 0.983, 7.117], [3.575, 8.362, 7.449], [4.119, 6.904, 13.237], [6.461, 5.6, 6.172], [10.483, 1.832, 14.08], [6.073, 9.755, 6.842], [5.424, 2.39, 12.493], [9.519, 5.755, 8.736], [6.605, 8.215, 6.69], [3.15, 3.108, 7.208], [6.627, 10.364, 8.258], [1.504, 2.949, 9.136], [10.481, 7.232, 6.846], [5.54, 1.74, 22.798], [2.085, 5.635, 18.832], [2.038, 8.461, 24.187], [2.035, 9.715, 22.604], [5.876, 4.485, 14.816], [7.286, 5.877, 23.087], [4.976, 7.137, 15.65], [2.04, 6.99, 22.799], [7.286, 4.502, 24.557], [9.034, 9.717, 22.604], [10.787, 5.878, 23.087], [5.539, 3.21, 24.189], [3.712, 5.701, 20.963], [2.098, 4.231, 20.388], [10.723, 1.8, 19.146], [1.577, 8.089, 19.612], [9.037, 6.993, 22.797], [9.241, 7.922, 19.427], [5.378, 10.303, 18.573], [2.04, 4.464, 22.607], [1.793, 1.498, 16.411], [7.288, 0.36, 20.944], [3.481, 7.06, 19.33], [2.163, 9.8, 20.505], [0.849, 7.545, 15.231], [3.789, 2.062, 24.615], [3.787, 4.503, 24.565], [1.877, 0.512, 19.004], [9.237, 4.319, 20.607], [10.782, 2.064, 24.614], [3.789, 7.314, 24.615], [7.327, 5.409, 20.831], [8.733, 2.679, 19.662], [7.45, 6.841, 18.928], [6.938, 8.329, 20.239], [7.287, 9.754, 24.562], [9.038, 1.745, 22.788], [5.537, 6.992, 22.796], [3.834, 0.49, 20.936], [10.785, 0.627, 23.088], [5.431, 4.489, 20.383], [7.286, 7.311, 24.614], [10.787, 7.313, 24.613], [5.543, 9.716, 22.602], [5.534, 4.465, 22.606], [3.787, 0.628, 23.087], [3.92, 8.517, 20.58], [7.22, 5.152, 17.245], [2.036, 1.74, 22.804], [5.567, 9.775, 20.495], [5.539, 8.461, 24.187], [10.693, 10.669, 20.926], [3.788, 9.754, 24.556], [9.037, 3.211, 24.183], [7.933, 3.34, 17.878], [9.915, 2.721, 17.384], [9.037, 4.469, 22.601], [7.292, 2.06, 24.612], [9.036, 8.462, 24.188], [10.786, 4.505, 24.558], [7.29, 0.625, 23.086], [5.306, 5.993, 18.898], [10.933, 3.069, 20.776], [10.773, 6.702, 18.91], [8.868, 9.749, 20.303], [6.894, 7.998, 17.482], [2.037, 3.213, 24.191], [3.784, 8.134, 17.721], [3.788, 5.875, 23.092], [10.782, 9.755, 24.559], [9.132, 5.341, 18.849], [10.837, 5.667, 20.876], [9.453, 0.6, 16.166], [5.277, 9.095, 16.93], [2.211, 0.331, 14.512], [4.46, 10.734, 16.012], [1.788, 3.109, 18.658], [10.761, 6.804, 16.933], [3.838, 3.239, 20.338], [8.342, 3.278, 13.12], [6.483, 4.391, 12.666], [1.6, 3.638, 16.26], [7.328, 2.08, 16.518], [9.384, 10.699, 18.636], [5.482, 2.068, 15.112], [4.207, 3.649, 16.821], [2.978, 2.737, 14.206], [3.835, 1.748, 18.434], [6.203, 3.288, 19.03], [5.373, 5.267, 16.581], [0.299, 9.392, 15.235], [7.788, 9.908, 15.072], [2.541, 5.985, 15.272]]}, "run_times": ["melt and quench of 2 cells with the learned potential PET-MAD, 64 runs (165 atoms): 2,070 to 5,464 s each on 4 vCPUs (AMD EPYC, Intel Xeon).", "r²SCAN relaxation, 128 runs (165 atoms): 116 to 907 s each on 16 vCPUs (AMD EPYC, Intel Xeon).", "HSE06 single point, 4 runs (165 atoms): 551 to 879 s each on 16 vCPUs (AMD EPYC, Intel Xeon)."]}